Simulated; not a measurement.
{"material": "amorphous Y₀.₆Mg₀.₄O₀.₇₉N₀.₃₄ on 4H-SiC", "family": "amorphous insulators on GaN and silicon carbide", "design": {"channel": "4H-SiC", "host": "Y", "guest": "Mg", "share": 0.4, "nitrogen": 0.3}, "what": "one periodic stack of amorphous Y₀.₆Mg₀.₄O₀.₇₉N₀.₃₄ and 4H-SiC(0001), with two interfaces", "formula": "Mg20Y30C120H24N20O47Si120", "method": "Quenched from the melt with the learned potential PET-MAD, and partly relaxed in r²SCAN with the channel's inner planes held. The barriers use this stack's line-up, HSE06 edges for the channel, and dielectric-dependent PBE0 edges for the vibrating glass. The channel is two mirrored halves, whose backs are capped with hydrogen and face each other across a gap.", "check_against_measurements": {"summary": "Barriers for holes were compared with 18 photoemission values from three groups, mostly of simple oxides on GaN. A change of insulator within one group's values was 0.63 eV off, against 1.03 eV for predicting no change, but among the metal oxides alone it was hardly better than predicting no change. Barriers for electrons failed the same check (1.6 eV off, no better than no change), and oxynitrides, the interface's own dipole and the other properties are unchecked.", "properties": {"barrier for holes": {"bar": "missed, with an error in a change of 0.63 eV, where 0.5 was allowed and predicting no change gives 1.03", "least_change_taken_as_resolved": "0.65 eV"}}, "failed": {"barrier for electrons": "an error in a change of 1.63 eV, against a bar of 0.50 and 1.60 for predicting no change"}}, "known_limit": "Against 12 measured cases on GaN and SiC, ten of this method's conduction edges were within about 0.8 eV, as often high as low. MgO's was about 3 eV too low, and that of an oxide of Al and Ti 1.5 eV too high. So a change in the barrier for electrons between insulators was no better than predicting none.", "caveats": ["By our own rule, a cell is partly crystallised if its cations' strongest Bragg peak is over half a perfect crystal's. Glassy ones have 0.15 to 0.4 of it, and some lie between.", "The hybrid's gaps of these glasses can miss those of real films by about 2 eV either way. Silica's is 9.9 eV against a measured 8.9 (Afanas'ev and Stesmans, 2000), and MgO's barriers on GaN are 2.3 eV for holes and 0.1 for electrons, against a measured 1.2 and 2.8 (Supardan and colleagues, 2019)."], "quench_ps": 13.8, "partly_crystallised": false, "strongest_bragg_peak_of_the_cations": 0.307, "barriers_ev": {"electrons": 0.175, "holes": 0.271}, "r2scan_gap_at_one_k_point_ev": 1.049, "largest_force_left_ev_angstrom": 0.337, "structure_from_learned_potential": {"lattice_angstrom": [[9.228, 5.328, 0.0], [-9.228, 5.328, 0.0], [0.0, 0.0, 47.364]], "sites_fractional": [["Si", 0.005, 0.5142, 0.5801], ["Si", 0.1714, 0.8436, 0.5773], ["Si", 0.9946, 0.998, 0.5807], ["Si", 0.1658, 0.3353, 0.5805], ["Si", 0.3325, 0.6659, 0.5795], ["Si", 0.3351, 0.1728, 0.5776], ["Si", 0.5056, 0.5083, 0.5821], ["Si", 0.6693, 0.8427, 0.5717], ["Si", 0.4966, 0.0014, 0.5785], ["Si", 0.6631, 0.334, 0.5804], ["Si", 0.8387, 0.6681, 0.5722], ["Si", 0.8312, 0.1806, 0.5839], ["C", 0.1727, 0.6755, 0.565], ["C", 0.3358, 0.0067, 0.5639], ["C", 0.1627, 0.1662, 0.5661], ["C", 0.3358, 0.5016, 0.5666], ["C", 0.4983, 0.8336, 0.5653], ["C", 0.5029, 0.3417, 0.5658], ["C", 0.6713, 0.6737, 0.5659], ["C", 0.835, 0.011, 0.5663], ["C", 0.6649, 0.1696, 0.5665], ["C", 0.8304, 0.4978, 0.565], ["C", 0.0016, 0.8371, 0.5644], ["C", 0.0008, 0.3407, 0.5672], ["Si", 0.1679, 0.6674, 0.5256], ["Si", 0.3341, 0.0015, 0.5249], ["Si", 0.1656, 0.1667, 0.5262], ["Si", 0.3329, 0.4991, 0.5264], ["Si", 0.4989, 0.8332, 0.5249], ["Si", 0.5003, 0.3347, 0.526], ["Si", 0.6665, 0.6668, 0.5246], ["Si", 0.8346, 0.0037, 0.5256], ["Si", 0.6668, 0.1678, 0.5264], ["Si", 0.8326, 0.4984, 0.525], ["Si", 0.0009, 0.8345, 0.5246], ["Si", 0.0, 0.3345, 0.5269], ["C", 0.1667, 0.5, 0.5123], ["C", 0.3333, 0.8333, 0.5123], ["C", 0.1667, 1.0, 0.5123], ["C", 0.3333, 0.3333, 0.5123], ["C", 0.5, 0.6667, 0.5123], ["C", 0.5, 0.1667, 0.5123], ["C", 0.6667, 0.5, 0.5123], ["C", 0.8333, 0.8333, 0.5123], ["C", 0.6667, 1.0, 0.5123], ["C", 0.8333, 0.3333, 0.5123], ["C", 0.0, 0.6667, 0.5123], ["C", 0.0, 0.1667, 0.5123], ["Si", 0.1667, 0.5, 0.4723], ["Si", 0.3333, 0.8333, 0.4723], ["Si", 0.1667, 1.0, 0.4723], ["Si", 0.3333, 0.3333, 0.4723], ["Si", 0.5, 0.6667, 0.4723], ["Si", 0.5, 0.1667, 0.4723], ["Si", 0.6667, 0.5, 0.4723], ["Si", 0.8333, 0.8333, 0.4723], ["Si", 0.6667, 1.0, 0.4723], ["Si", 0.8333, 0.3333, 0.4723], ["Si", 0.0, 0.6667, 0.4723], ["Si", 0.0, 0.1667, 0.4723], ["C", 0.1667, 0.6667, 0.459], ["C", 0.3333, 0.0, 0.459], ["C", 0.1667, 0.1667, 0.459], ["C", 0.3333, 0.5, 0.459], ["C", 0.5, 0.8333, 0.459], ["C", 0.5, 0.3333, 0.459], ["C", 0.6667, 0.6667, 0.459], ["C", 0.8333, 0.0, 0.459], ["C", 0.6667, 0.1667, 0.459], ["C", 0.8333, 0.5, 0.459], ["C", 0.0, 0.8333, 0.459], ["C", 0.0, 0.3333, 0.459], ["Si", 0.1667, 0.6667, 0.4191], ["Si", 0.3333, 0.0, 0.4191], ["Si", 0.1667, 0.1667, 0.4191], ["Si", 0.3333, 0.5, 0.4191], ["Si", 0.5, 0.8333, 0.4191], ["Si", 0.5, 0.3333, 0.4191], ["Si", 0.6667, 0.6667, 0.4191], ["Si", 0.8333, 0.0, 0.4191], ["Si", 0.6667, 0.1667, 0.4191], ["Si", 0.8333, 0.5, 0.4191], ["Si", 0.0, 0.8333, 0.4191], ["Si", 0.0, 0.3333, 0.4191], ["C", 1.0, 0.5, 0.4059], ["C", 0.1667, 0.8333, 0.4059], ["C", 0.0, 0.0, 0.4059], ["C", 0.1667, 0.3333, 0.4059], ["C", 0.3333, 0.6667, 0.4059], ["C", 0.3333, 0.1667, 0.4059], ["C", 0.5, 0.5, 0.4059], ["C", 0.6667, 0.8333, 0.4059], ["C", 0.5, 1.0, 0.4059], ["C", 0.6667, 0.3333, 0.4059], ["C", 0.8333, 0.6667, 0.4059], ["C", 0.8333, 0.1667, 0.4059], ["Si", 1.0, 0.5, 0.366], ["Si", 0.1667, 0.8333, 0.366], ["Si", 0.0, 0.0, 0.366], ["Si", 0.1667, 0.3333, 0.366], ["Si", 0.3333, 0.6667, 0.366], ["Si", 0.3333, 0.1667, 0.366], ["Si", 0.5, 0.5, 0.366], ["Si", 0.6667, 0.8333, 0.366], ["Si", 0.5, 1.0, 0.366], ["Si", 0.6667, 0.3333, 0.366], ["Si", 0.8333, 0.6667, 0.366], ["Si", 0.8333, 0.1667, 0.366], ["C", 0.1667, 0.6667, 0.3526], ["C", 0.3333, 0.0, 0.3526], ["C", 0.1667, 0.1667, 0.3526], ["C", 0.3333, 0.5, 0.3526], ["C", 0.5, 0.8333, 0.3526], ["C", 0.5, 0.3333, 0.3526], ["C", 0.6667, 0.6667, 0.3526], ["C", 0.8333, 0.0, 0.3526], ["C", 0.6667, 0.1667, 0.3526], ["C", 0.8333, 0.5, 0.3526], ["C", 0.0, 0.8333, 0.3526], ["C", 0.0, 0.3333, 0.3526], ["H", 0.1667, 0.6667, 0.33], ["H", 0.3333, 0.0, 0.33], ["H", 0.1667, 0.1667, 0.33], ["H", 0.3333, 0.5, 0.33], ["H", 0.5, 0.8333, 0.33], ["H", 0.5, 0.3333, 0.33], ["H", 0.6667, 0.6667, 0.33], ["H", 0.8333, 0.0, 0.33], ["H", 0.6667, 0.1667, 0.33], ["H", 0.8333, 0.5, 0.33], ["H", 0.0, 0.8333, 0.33], ["H", 0.0, 0.3333, 0.33], ["Si", 0.0012, 0.5009, 0.0042], ["Si", 0.162, 0.8331, 0.9997], ["Si", 0.9991, 1.0, 0.0019], ["Si", 0.1629, 0.3298, 0.9962], ["Si", 0.3315, 0.6621, 0.9975], ["Si", 0.3317, 0.1655, 0.9996], ["Si", 0.4963, 0.4953, 0.999], ["Si", 0.6695, 0.832, 0.9989], ["Si", 0.498, 0.9985, 0.0002], ["Si", 0.6704, 0.3324, 0.9971], ["Si", 0.832, 0.6659, 0.9991], ["Si", 0.8325, 0.1661, 0.0012], ["C", 0.1683, 0.6684, 0.0132], ["C", 0.3316, 0.9983, 0.0131], ["C", 0.1668, 0.1676, 0.0131], ["C", 0.3298, 0.4961, 0.0122], ["C", 0.5005, 0.8315, 0.0117], ["C", 0.5017, 0.3311, 0.0123], ["C", 0.665, 0.6642, 0.0125], ["C", 0.8315, 0.9991, 0.014], ["C", 0.6649, 0.1653, 0.0132], ["C", 0.8325, 0.5001, 0.0128], ["C", 0.9966, 0.8307, 0.0138], ["C", 0.0003, 0.3326, 0.0133], ["Si", 0.1674, 0.6672, 0.0533], ["Si", 0.3331, 1.0, 0.053], ["Si", 0.1675, 0.168, 0.0529], ["Si", 0.3325, 0.4989, 0.0522], ["Si", 0.5003, 0.8327, 0.0524], ["Si", 0.5003, 0.3328, 0.0524], ["Si", 0.6662, 0.6664, 0.0527], ["Si", 0.8324, 0.9995, 0.0535], ["Si", 0.6657, 0.1664, 0.053], ["Si", 0.8326, 0.5, 0.0532], ["Si", 0.9993, 0.8326, 0.0533], ["Si", 0.0009, 0.3333, 0.0534], ["C", 0.1667, 0.5, 0.0663], ["C", 0.3333, 0.8333, 0.0663], ["C", 0.1667, 1.0, 0.0663], ["C", 0.3333, 0.3333, 0.0663], ["C", 0.5, 0.6667, 0.0663], ["C", 0.5, 0.1667, 0.0663], ["C", 0.6667, 0.5, 0.0663], ["C", 0.8333, 0.8333, 0.0663], ["C", 0.6667, 1.0, 0.0663], ["C", 0.8333, 0.3333, 0.0663], ["C", 0.0, 0.6667, 0.0663], ["C", 0.0, 0.1667, 0.0663], ["Si", 0.1667, 0.5, 0.1063], ["Si", 0.3333, 0.8333, 0.1063], ["Si", 0.1667, 1.0, 0.1063], ["Si", 0.3333, 0.3333, 0.1063], ["Si", 0.5, 0.6667, 0.1063], ["Si", 0.5, 0.1667, 0.1063], ["Si", 0.6667, 0.5, 0.1063], ["Si", 0.8333, 0.8333, 0.1063], ["Si", 0.6667, 1.0, 0.1063], ["Si", 0.8333, 0.3333, 0.1063], ["Si", 0.0, 0.6667, 0.1063], ["Si", 0.0, 0.1667, 0.1063], ["C", 0.1667, 0.6667, 0.1196], ["C", 0.3333, 0.0, 0.1196], ["C", 0.1667, 0.1667, 0.1196], ["C", 0.3333, 0.5, 0.1196], ["C", 0.5, 0.8333, 0.1196], ["C", 0.5, 0.3333, 0.1196], ["C", 0.6667, 0.6667, 0.1196], ["C", 0.8333, 0.0, 0.1196], ["C", 0.6667, 0.1667, 0.1196], ["C", 0.8333, 0.5, 0.1196], ["C", 0.0, 0.8333, 0.1196], ["C", 0.0, 0.3333, 0.1196], ["Si", 0.1667, 0.6667, 0.1595], ["Si", 0.3333, 0.0, 0.1595], ["Si", 0.1667, 0.1667, 0.1595], ["Si", 0.3333, 0.5, 0.1595], ["Si", 0.5, 0.8333, 0.1595], ["Si", 0.5, 0.3333, 0.1595], ["Si", 0.6667, 0.6667, 0.1595], ["Si", 0.8333, 0.0, 0.1595], ["Si", 0.6667, 0.1667, 0.1595], ["Si", 0.8333, 0.5, 0.1595], ["Si", 0.0, 0.8333, 0.1595], ["Si", 0.0, 0.3333, 0.1595], ["C", 1.0, 0.5, 0.1727], ["C", 0.1667, 0.8333, 0.1727], ["C", 0.0, 0.0, 0.1727], ["C", 0.1667, 0.3333, 0.1727], ["C", 0.3333, 0.6667, 0.1727], ["C", 0.3333, 0.1667, 0.1727], ["C", 0.5, 0.5, 0.1727], ["C", 0.6667, 0.8333, 0.1727], ["C", 0.5, 1.0, 0.1727], ["C", 0.6667, 0.3333, 0.1727], ["C", 0.8333, 0.6667, 0.1727], ["C", 0.8333, 0.1667, 0.1727], ["Si", 1.0, 0.5, 0.2126], ["Si", 0.1667, 0.8333, 0.2126], ["Si", 0.0, 0.0, 0.2126], ["Si", 0.1667, 0.3333, 0.2126], ["Si", 0.3333, 0.6667, 0.2126], ["Si", 0.3333, 0.1667, 0.2126], ["Si", 0.5, 0.5, 0.2126], ["Si", 0.6667, 0.8333, 0.2126], ["Si", 0.5, 1.0, 0.2126], ["Si", 0.6667, 0.3333, 0.2126], ["Si", 0.8333, 0.6667, 0.2126], ["Si", 0.8333, 0.1667, 0.2126], ["C", 0.1667, 0.6667, 0.226], ["C", 0.3333, 0.0, 0.226], ["C", 0.1667, 0.1667, 0.226], ["C", 0.3333, 0.5, 0.226], ["C", 0.5, 0.8333, 0.226], ["C", 0.5, 0.3333, 0.226], ["C", 0.6667, 0.6667, 0.226], ["C", 0.8333, 0.0, 0.226], ["C", 0.6667, 0.1667, 0.226], ["C", 0.8333, 0.5, 0.226], ["C", 0.0, 0.8333, 0.226], ["C", 0.0, 0.3333, 0.226], ["H", 0.1667, 0.6667, 0.2485], ["H", 0.3333, 0.0, 0.2485], ["H", 0.1667, 0.1667, 0.2485], ["H", 0.3333, 0.5, 0.2485], ["H", 0.5, 0.8333, 0.2485], ["H", 0.5, 0.3333, 0.2485], ["H", 0.6667, 0.6667, 0.2485], ["H", 0.8333, 0.0, 0.2485], ["H", 0.6667, 0.1667, 0.2485], ["H", 0.8333, 0.5, 0.2485], ["H", 0.0, 0.8333, 0.2485], ["H", 0.0, 0.3333, 0.2485], ["Mg", 0.3392, 0.5023, 0.6345], ["Y", 0.0141, 0.8433, 0.7574], ["Y", 0.226, 0.4539, 0.8026], ["O", 0.8698, 0.4676, 0.7208], ["Mg", 0.8661, 0.8409, 0.9448], ["O", 0.1344, 0.0012, 0.7928], ["Y", 0.4319, 0.5273, 0.7498], ["Mg", 0.3019, 0.756, 0.7688], ["Mg", 0.0448, 0.5297, 0.7446], ["Y", 0.4746, 0.551, 0.8652], ["O", 0.3281, 0.1588, 0.9648], ["O", 0.6292, 0.2849, 0.7955], ["Y", 0.1786, 0.0358, 0.6417], ["O", 0.2445, 0.4389, 0.8472], ["O", 0.8362, 0.175, 0.9064], ["O", 0.8314, 0.4804, 0.9062], ["Y", 0.2792, 0.9695, 0.707], ["O", 0.8475, 0.8886, 0.7893], ["O", 0.8398, 0.6223, 0.7831], ["O", 0.8346, 0.1707, 0.9669], ["O", 0.5287, 0.8929, 0.9057], ["O", 0.0906, 0.1559, 0.6677], ["O", 0.3464, 0.1798, 0.6117], ["N", 0.686, 0.336, 0.9613], ["Y", 0.6967, 0.8757, 0.7563], ["O", 0.3911, 0.947, 0.7898], ["Mg", 0.0353, 0.9366, 0.8712], ["O", 0.6593, 0.3323, 0.6155], ["Y", 0.4143, 0.9813, 0.8799], ["O", 0.8938, 0.3787, 0.847], ["N", 0.0041, 0.5574, 0.6138], ["O", 0.3501, 0.4887, 0.6769], ["O", 0.4935, 0.4893, 0.9646], ["Y", 0.9521, 0.538, 0.8111], ["Mg", 0.2064, 0.179, 0.7678], ["O", 0.5882, 0.2, 0.7343], ["Mg", 0.3622, 0.2311, 0.8771], ["O", 0.5696, 0.4561, 0.7241], ["Y", 0.8639, 0.3997, 0.6444], ["N", 0.1833, 0.6597, 0.8055], ["Y", 0.3251, 0.4936, 0.935], ["Mg", 0.6251, 0.9136, 0.6948], ["N", 0.7509, 0.8573, 0.6707], ["Mg", 0.5505, 0.1084, 0.7715], ["N", 0.8041, 0.076, 0.7262], ["N", 0.4881, 0.1815, 0.9037], ["O", 0.7019, 0.059, 0.7873], ["Mg", 0.9828, 0.1584, 0.634], ["O", 0.9941, 0.9945, 0.968], ["O", 0.5237, 0.5547, 0.9088], ["Mg", 0.779, 0.2449, 0.7144], ["Mg", 0.4972, 0.1758, 0.9458], ["Mg", 0.5669, 0.2968, 0.6999], ["N", 0.6101, 0.0644, 0.8501], ["Mg", 0.2767, 0.2804, 0.6866], ["O", 0.911, 0.3894, 0.7736], ["Y", 0.7147, 0.4264, 0.7565], ["O", 0.3288, 0.6602, 0.6141], ["O", 0.7066, 0.252, 0.6775], ["N", 0.1462, 0.3173, 0.9602], ["O", 0.8336, 0.7955, 0.7284], ["N", 0.6245, 0.7675, 0.8454], ["Mg", 0.9846, 0.6478, 0.6939], ["N", 0.9699, 0.9729, 0.6159], ["Y", 0.0615, 0.2948, 0.8744], ["Y", 0.1467, 0.1312, 0.9369], ["O", 0.1687, 0.3316, 0.6152], ["O", 0.8266, 0.6653, 0.9641], ["Y", 0.5261, 0.8647, 0.8144], ["O", 0.1737, 0.8716, 0.6109], ["Y", 0.6817, 0.3106, 0.8745], ["O", 0.0596, 0.2284, 0.7881], ["O", 0.2506, 0.0355, 0.8575], ["N", 0.4837, 0.7161, 0.7782], ["Y", 0.6779, 0.0066, 0.9392], ["O", 0.2063, 0.7958, 0.8967], ["N", 0.8274, 0.1953, 0.6196], ["O", 0.6916, 0.842, 0.9638], ["O", 0.9572, 0.065, 0.8521], ["O", 0.4759, 0.9766, 0.6119], ["N", 0.3238, 0.6599, 0.962], ["Y", 0.0254, 0.6092, 0.8804], ["Y", 0.728, 0.967, 0.8727], ["Y", 0.7768, 0.7179, 0.8205], ["N", 0.3737, 0.3709, 0.7841], ["Y", 0.2958, 0.6381, 0.7], ["O", 0.8075, 0.603, 0.6672], ["Mg", 0.9964, 0.0564, 0.8112], ["O", 0.1024, 0.4722, 0.9049], ["N", 0.9748, 0.7367, 0.8437], ["Y", 0.3017, 0.816, 0.9387], ["Y", 0.9484, 0.0126, 0.7021], ["O", 0.1555, 0.8346, 0.9657], ["N", 0.4043, 0.1914, 0.6704], ["Y", 0.5471, 0.0862, 0.6503], ["O", 0.0921, 0.5637, 0.6735], ["Mg", 0.8911, 0.1968, 0.7664], ["Mg", 0.4971, 0.341, 0.6341], ["Y", 0.6728, 0.6534, 0.6972], ["Y", 0.1876, 0.7188, 0.6385], ["N", 0.1614, 0.7556, 0.7331], ["Mg", 0.4876, 0.3287, 0.8126], ["O", 0.4953, 0.0019, 0.9642], ["Y", 0.2043, 0.8907, 0.8201], ["O", 0.9552, 0.9376, 0.9095], ["N", 0.1513, 0.0611, 0.729], ["O", 0.5328, 0.733, 0.7181], ["N", 0.5304, 0.5321, 0.6176], ["N", 0.5442, 0.3935, 0.8527], ["O", 0.4382, 0.8946, 0.6805], ["Mg", 0.7316, 0.2031, 0.8185], ["O", 0.1285, 0.8555, 0.6719], ["Y", 0.9241, 0.3602, 0.9374], ["Y", 0.6657, 0.5009, 0.935], ["Y", 0.7838, 0.7514, 0.6354], ["O", 0.2263, 0.2731, 0.8986], ["O", 0.2225, 0.512, 0.7396]]}, "structure_after_r2scan": {"lattice_angstrom": [[9.228, 5.328, 0.0], [-9.228, 5.328, 0.0], [0.0, 0.0, 47.364]], "sites_fractional": [["Si", 0.0033, 0.5075, 0.5803], ["Si", 0.1716, 0.8373, 0.5774], ["Si", 0.9953, 0.9923, 0.5811], ["Si", 0.1656, 0.3309, 0.5807], ["Si", 0.3332, 0.6612, 0.5797], ["Si", 0.3333, 0.1685, 0.5779], ["Si", 0.5075, 0.5025, 0.582], ["Si", 0.669, 0.8387, 0.5715], ["Si", 0.496, 0.9983, 0.5785], ["Si", 0.6634, 0.3283, 0.5802], ["Si", 0.8385, 0.6643, 0.5708], ["Si", 0.8309, 0.1721, 0.5841], ["C", 0.172, 0.6699, 0.5653], ["C", 0.3345, 0.0029, 0.5641], ["C", 0.1623, 0.1629, 0.5661], ["C", 0.3366, 0.4976, 0.5667], ["C", 0.4983, 0.8304, 0.5654], ["C", 0.5026, 0.336, 0.5659], ["C", 0.6705, 0.6697, 0.5656], ["C", 0.8353, 0.0055, 0.5665], ["C", 0.6655, 0.1648, 0.5665], ["C", 0.8301, 0.4941, 0.565], ["C", 0.0023, 0.8327, 0.5644], ["C", 0.0002, 0.3356, 0.5673], ["Si", 0.168, 0.6664, 0.5258], ["Si", 0.334, 0.001, 0.5252], ["Si", 0.1654, 0.166, 0.5263], ["Si", 0.3329, 0.4981, 0.5266], ["Si", 0.4989, 0.8329, 0.5249], ["Si", 0.4998, 0.3333, 0.5261], ["Si", 0.6665, 0.6664, 0.5242], ["Si", 0.8345, 0.0028, 0.5257], ["Si", 0.6667, 0.1668, 0.5265], ["Si", 0.8326, 0.4977, 0.5249], ["Si", 0.0013, 0.834, 0.5245], ["Si", 0.9999, 0.3336, 0.5271], ["C", 0.1667, 0.5, 0.5123], ["C", 0.3333, 0.8333, 0.5123], ["C", 0.1667, 1.0, 0.5123], ["C", 0.3333, 0.3333, 0.5123], ["C", 0.5, 0.6667, 0.5123], ["C", 0.5, 0.1667, 0.5123], ["C", 0.6667, 0.5, 0.5123], ["C", 0.8333, 0.8333, 0.5123], ["C", 0.6667, 1.0, 0.5123], ["C", 0.8333, 0.3333, 0.5123], ["C", 0.0, 0.6667, 0.5123], ["C", 0.0, 0.1667, 0.5123], ["Si", 0.1667, 0.5, 0.4723], ["Si", 0.3333, 0.8333, 0.4723], ["Si", 0.1667, 1.0, 0.4723], ["Si", 0.3333, 0.3333, 0.4723], ["Si", 0.5, 0.6667, 0.4723], ["Si", 0.5, 0.1667, 0.4723], ["Si", 0.6667, 0.5, 0.4723], ["Si", 0.8333, 0.8333, 0.4723], ["Si", 0.6667, 1.0, 0.4723], ["Si", 0.8333, 0.3333, 0.4723], ["Si", 0.0, 0.6667, 0.4723], ["Si", 0.0, 0.1667, 0.4723], ["C", 0.1667, 0.6667, 0.459], ["C", 0.3333, 0.0, 0.459], ["C", 0.1667, 0.1667, 0.459], ["C", 0.3333, 0.5, 0.459], ["C", 0.5, 0.8333, 0.459], ["C", 0.5, 0.3333, 0.459], ["C", 0.6667, 0.6667, 0.459], ["C", 0.8333, 0.0, 0.459], ["C", 0.6667, 0.1667, 0.459], ["C", 0.8333, 0.5, 0.459], ["C", 0.0, 0.8333, 0.459], ["C", 0.0, 0.3333, 0.459], ["Si", 0.1667, 0.6667, 0.4191], ["Si", 0.3333, 0.0, 0.4191], ["Si", 0.1667, 0.1667, 0.4191], ["Si", 0.3333, 0.5, 0.4191], ["Si", 0.5, 0.8333, 0.4191], ["Si", 0.5, 0.3333, 0.4191], ["Si", 0.6667, 0.6667, 0.4191], ["Si", 0.8333, 0.0, 0.4191], ["Si", 0.6667, 0.1667, 0.4191], ["Si", 0.8333, 0.5, 0.4191], ["Si", 0.0, 0.8333, 0.4191], ["Si", 0.0, 0.3333, 0.4191], ["C", 1.0, 0.5, 0.4059], ["C", 0.1667, 0.8333, 0.4059], ["C", 0.0, 0.0, 0.4059], ["C", 0.1667, 0.3333, 0.4059], ["C", 0.3333, 0.6667, 0.4059], ["C", 0.3333, 0.1667, 0.4059], ["C", 0.5, 0.5, 0.4059], ["C", 0.6667, 0.8333, 0.4059], ["C", 0.5, 1.0, 0.4059], ["C", 0.6667, 0.3333, 0.4059], ["C", 0.8333, 0.6667, 0.4059], ["C", 0.8333, 0.1667, 0.4059], ["Si", 1.0, 0.5, 0.366], ["Si", 0.1667, 0.8333, 0.366], ["Si", 0.0, 0.0, 0.366], ["Si", 0.1667, 0.3333, 0.366], ["Si", 0.3333, 0.6667, 0.366], ["Si", 0.3333, 0.1667, 0.366], ["Si", 0.5, 0.5, 0.366], ["Si", 0.6667, 0.8333, 0.366], ["Si", 0.5, 1.0, 0.366], ["Si", 0.6667, 0.3333, 0.366], ["Si", 0.8333, 0.6667, 0.366], ["Si", 0.8333, 0.1667, 0.366], ["C", 0.1667, 0.6667, 0.3526], ["C", 0.3333, 0.0, 0.3526], ["C", 0.1667, 0.1667, 0.3526], ["C", 0.3333, 0.5, 0.3526], ["C", 0.5, 0.8333, 0.3526], ["C", 0.5, 0.3333, 0.3526], ["C", 0.6667, 0.6667, 0.3526], ["C", 0.8333, 0.0, 0.3526], ["C", 0.6667, 0.1667, 0.3526], ["C", 0.8333, 0.5, 0.3526], ["C", 0.0, 0.8333, 0.3526], ["C", 0.0, 0.3333, 0.3526], ["H", 0.1667, 0.6667, 0.33], ["H", 0.3333, 0.0, 0.33], ["H", 0.1667, 0.1667, 0.33], ["H", 0.3333, 0.5, 0.33], ["H", 0.5, 0.8333, 0.33], ["H", 0.5, 0.3333, 0.33], ["H", 0.6667, 0.6667, 0.33], ["H", 0.8333, 0.0, 0.33], ["H", 0.6667, 0.1667, 0.33], ["H", 0.8333, 0.5, 0.33], ["H", 0.0, 0.8333, 0.33], ["H", 0.0, 0.3333, 0.33], ["Si", 0.0005, 0.5022, 0.0075], ["Si", 0.1602, 0.8351, 0.0006], ["Si", 0.9986, 0.0007, 0.0008], ["Si", 0.168, 0.3365, 0.9962], ["Si", 0.3333, 0.6676, 0.9979], ["Si", 0.3357, 0.1672, 0.0001], ["Si", 0.5003, 0.5006, 0.9988], ["Si", 0.6689, 0.8332, 0.9991], ["Si", 0.4987, 0.9978, 0.0011], ["Si", 0.6685, 0.3325, 0.9974], ["Si", 0.8321, 0.6677, 0.9998], ["Si", 0.8286, 0.1625, 0.0], ["C", 0.1674, 0.6697, 0.0134], ["C", 0.3318, 0.9989, 0.0135], ["C", 0.1677, 0.1691, 0.0121], ["C", 0.3323, 0.5001, 0.012], ["C", 0.5011, 0.8323, 0.0127], ["C", 0.502, 0.3342, 0.0125], ["C", 0.6662, 0.6663, 0.013], ["C", 0.8331, 0.0004, 0.0137], ["C", 0.6654, 0.1663, 0.0133], ["C", 0.8323, 0.5008, 0.013], ["C", 0.9959, 0.8333, 0.014], ["C", 0.9992, 0.3325, 0.012], ["Si", 0.1675, 0.6677, 0.0537], ["Si", 0.333, 0.0001, 0.0531], ["Si", 0.1676, 0.1678, 0.0524], ["Si", 0.3334, 0.4996, 0.0521], ["Si", 0.5006, 0.8325, 0.0526], ["Si", 0.5003, 0.3332, 0.0524], ["Si", 0.6663, 0.6669, 0.0527], ["Si", 0.8324, 0.9993, 0.0531], ["Si", 0.6658, 0.1662, 0.0529], ["Si", 0.8321, 0.5, 0.0536], ["Si", 0.9988, 0.8334, 0.0533], ["Si", 0.0003, 0.3327, 0.0534], ["C", 0.1667, 0.5, 0.0663], ["C", 0.3333, 0.8333, 0.0663], ["C", 0.1667, 1.0, 0.0663], ["C", 0.3333, 0.3333, 0.0663], ["C", 0.5, 0.6667, 0.0663], ["C", 0.5, 0.1667, 0.0663], ["C", 0.6667, 0.5, 0.0663], ["C", 0.8333, 0.8333, 0.0663], ["C", 0.6667, 1.0, 0.0663], ["C", 0.8333, 0.3333, 0.0663], ["C", 0.0, 0.6667, 0.0663], ["C", 0.0, 0.1667, 0.0663], ["Si", 0.1667, 0.5, 0.1063], ["Si", 0.3333, 0.8333, 0.1063], ["Si", 0.1667, 1.0, 0.1063], ["Si", 0.3333, 0.3333, 0.1063], ["Si", 0.5, 0.6667, 0.1063], ["Si", 0.5, 0.1667, 0.1063], ["Si", 0.6667, 0.5, 0.1063], ["Si", 0.8333, 0.8333, 0.1063], ["Si", 0.6667, 1.0, 0.1063], ["Si", 0.8333, 0.3333, 0.1063], ["Si", 0.0, 0.6667, 0.1063], ["Si", 0.0, 0.1667, 0.1063], ["C", 0.1667, 0.6667, 0.1196], ["C", 0.3333, 0.0, 0.1196], ["C", 0.1667, 0.1667, 0.1196], ["C", 0.3333, 0.5, 0.1196], ["C", 0.5, 0.8333, 0.1196], ["C", 0.5, 0.3333, 0.1196], ["C", 0.6667, 0.6667, 0.1196], ["C", 0.8333, 0.0, 0.1196], ["C", 0.6667, 0.1667, 0.1196], ["C", 0.8333, 0.5, 0.1196], ["C", 0.0, 0.8333, 0.1196], ["C", 0.0, 0.3333, 0.1196], ["Si", 0.1667, 0.6667, 0.1595], ["Si", 0.3333, 0.0, 0.1595], ["Si", 0.1667, 0.1667, 0.1595], ["Si", 0.3333, 0.5, 0.1595], ["Si", 0.5, 0.8333, 0.1595], ["Si", 0.5, 0.3333, 0.1595], ["Si", 0.6667, 0.6667, 0.1595], ["Si", 0.8333, 0.0, 0.1595], ["Si", 0.6667, 0.1667, 0.1595], ["Si", 0.8333, 0.5, 0.1595], ["Si", 0.0, 0.8333, 0.1595], ["Si", 0.0, 0.3333, 0.1595], ["C", 1.0, 0.5, 0.1727], ["C", 0.1667, 0.8333, 0.1727], ["C", 0.0, 0.0, 0.1727], ["C", 0.1667, 0.3333, 0.1727], ["C", 0.3333, 0.6667, 0.1727], ["C", 0.3333, 0.1667, 0.1727], ["C", 0.5, 0.5, 0.1727], ["C", 0.6667, 0.8333, 0.1727], ["C", 0.5, 1.0, 0.1727], ["C", 0.6667, 0.3333, 0.1727], ["C", 0.8333, 0.6667, 0.1727], ["C", 0.8333, 0.1667, 0.1727], ["Si", 1.0, 0.5, 0.2126], ["Si", 0.1667, 0.8333, 0.2126], ["Si", 0.0, 0.0, 0.2126], ["Si", 0.1667, 0.3333, 0.2126], ["Si", 0.3333, 0.6667, 0.2126], ["Si", 0.3333, 0.1667, 0.2126], ["Si", 0.5, 0.5, 0.2126], ["Si", 0.6667, 0.8333, 0.2126], ["Si", 0.5, 1.0, 0.2126], ["Si", 0.6667, 0.3333, 0.2126], ["Si", 0.8333, 0.6667, 0.2126], ["Si", 0.8333, 0.1667, 0.2126], ["C", 0.1667, 0.6667, 0.226], ["C", 0.3333, 0.0, 0.226], ["C", 0.1667, 0.1667, 0.226], ["C", 0.3333, 0.5, 0.226], ["C", 0.5, 0.8333, 0.226], ["C", 0.5, 0.3333, 0.226], ["C", 0.6667, 0.6667, 0.226], ["C", 0.8333, 0.0, 0.226], ["C", 0.6667, 0.1667, 0.226], ["C", 0.8333, 0.5, 0.226], ["C", 0.0, 0.8333, 0.226], ["C", 0.0, 0.3333, 0.226], ["H", 0.1667, 0.6667, 0.2485], ["H", 0.3333, 0.0, 0.2485], ["H", 0.1667, 0.1667, 0.2485], ["H", 0.3333, 0.5, 0.2485], ["H", 0.5, 0.8333, 0.2485], ["H", 0.5, 0.3333, 0.2485], ["H", 0.6667, 0.6667, 0.2485], ["H", 0.8333, 0.0, 0.2485], ["H", 0.6667, 0.1667, 0.2485], ["H", 0.8333, 0.5, 0.2485], ["H", 0.0, 0.8333, 0.2485], ["H", 0.0, 0.3333, 0.2485], ["Mg", 0.3471, 0.4927, 0.6339], ["Y", 0.0195, 0.7977, 0.7574], ["Y", 0.2419, 0.4042, 0.8031], ["O", 0.872, 0.4305, 0.721], ["Mg", 0.855, 0.8356, 0.9452], ["O", 0.1418, 0.9506, 0.7939], ["Y", 0.4356, 0.4787, 0.7492], ["Mg", 0.3089, 0.7028, 0.7693], ["Mg", 0.049, 0.4839, 0.7437], ["Y", 0.473, 0.4678, 0.8646], ["O", 0.3395, 0.1611, 0.9651], ["O", 0.6419, 0.2325, 0.7968], ["Y", 0.1832, 0.0163, 0.6418], ["O", 0.2483, 0.3647, 0.8469], ["O", 0.8385, 0.1404, 0.9062], ["O", 0.8394, 0.4331, 0.9062], ["Y", 0.2847, 0.9347, 0.7077], ["O", 0.8535, 0.8365, 0.7889], ["O", 0.8531, 0.5724, 0.7829], ["O", 0.8255, 0.1563, 0.9657], ["O", 0.5422, 0.8133, 0.906], ["O", 0.0964, 0.1345, 0.6688], ["O", 0.3398, 0.1751, 0.612], ["N", 0.6824, 0.3378, 0.9618], ["Y", 0.7024, 0.8272, 0.7559], ["O", 0.3993, 0.8919, 0.7908], ["Mg", 0.0449, 0.9006, 0.8744], ["O", 0.6629, 0.3247, 0.6151], ["Y", 0.4201, 0.8888, 0.8786], ["O", 0.8961, 0.3122, 0.8469], ["N", 0.9982, 0.5418, 0.6144], ["O", 0.3643, 0.4669, 0.6758], ["O", 0.5057, 0.5049, 0.9644], ["Y", 0.955, 0.4757, 0.8107], ["Mg", 0.2189, 0.1306, 0.769], ["O", 0.5904, 0.1545, 0.7349], ["Mg", 0.3609, 0.1395, 0.8793], ["O", 0.5779, 0.4184, 0.7238], ["Y", 0.858, 0.3819, 0.6446], ["N", 0.1888, 0.5988, 0.8061], ["Y", 0.3497, 0.5266, 0.9346], ["Mg", 0.6346, 0.8804, 0.6959], ["N", 0.7597, 0.8251, 0.6713], ["Mg", 0.5593, 0.0564, 0.772], ["N", 0.8109, 0.0347, 0.7263], ["N", 0.4895, 0.0728, 0.9082], ["O", 0.7107, 0.0067, 0.7875], ["Mg", 0.9909, 0.1486, 0.6344], ["O", 0.9961, 0.997, 0.9661], ["O", 0.4921, 0.4684, 0.9093], ["Mg", 0.7858, 0.2064, 0.7151], ["Mg", 0.5056, 0.1676, 0.9463], ["Mg", 0.5732, 0.2597, 0.7004], ["N", 0.6197, 0.9973, 0.8515], ["Mg", 0.2894, 0.2613, 0.6846], ["O", 0.915, 0.3384, 0.7715], ["Y", 0.7145, 0.378, 0.7574], ["O", 0.333, 0.653, 0.6144], ["O", 0.7149, 0.2204, 0.6784], ["N", 0.1583, 0.3359, 0.9597], ["O", 0.8408, 0.7533, 0.7279], ["N", 0.6204, 0.6885, 0.8451], ["Mg", 0.9898, 0.6126, 0.6954], ["N", 0.9735, 0.9624, 0.6162], ["Y", 0.0556, 0.2286, 0.8718], ["Y", 0.166, 0.1509, 0.9402], ["O", 0.17, 0.327, 0.6154], ["O", 0.8287, 0.6655, 0.9651], ["Y", 0.5393, 0.8083, 0.8147], ["O", 0.1728, 0.8541, 0.6113], ["Y", 0.6884, 0.2312, 0.8773], ["O", 0.0701, 0.1814, 0.7886], ["O", 0.2557, 0.9519, 0.8596], ["N", 0.4911, 0.6638, 0.7779], ["Y", 0.6574, 0.9901, 0.9358], ["O", 0.2065, 0.7264, 0.8997], ["N", 0.8261, 0.177, 0.6201], ["O", 0.6868, 0.8416, 0.9645], ["O", 0.9551, 0.9976, 0.851], ["O", 0.4731, 0.9718, 0.6118], ["N", 0.3244, 0.6751, 0.9626], ["Y", 0.028, 0.5532, 0.8786], ["Y", 0.7322, 0.875, 0.8749], ["Y", 0.7885, 0.6651, 0.8195], ["N", 0.3937, 0.3226, 0.7843], ["Y", 0.3046, 0.6101, 0.7004], ["O", 0.8135, 0.5698, 0.6666], ["Mg", 0.001, 0.004, 0.8104], ["O", 0.1159, 0.4132, 0.9021], ["N", 0.9776, 0.669, 0.8426], ["Y", 0.2932, 0.8299, 0.9398], ["Y", 0.9594, 0.9761, 0.7024], ["O", 0.1447, 0.8348, 0.9667], ["N", 0.4118, 0.1657, 0.6703], ["Y", 0.5567, 0.0555, 0.6512], ["O", 0.1015, 0.5395, 0.6735], ["Mg", 0.9012, 0.1496, 0.7663], ["Mg", 0.5002, 0.3246, 0.6341], ["Y", 0.6769, 0.6152, 0.6965], ["Y", 0.1828, 0.6969, 0.6389], ["N", 0.1696, 0.7137, 0.7328], ["Mg", 0.492, 0.2613, 0.8143], ["O", 0.4953, 0.998, 0.966], ["Y", 0.2059, 0.8297, 0.8201], ["O", 0.8816, 0.8372, 0.9049], ["N", 0.1534, 0.0139, 0.731], ["O", 0.54, 0.6956, 0.7183], ["N", 0.5412, 0.5255, 0.6174], ["N", 0.5357, 0.2999, 0.8564], ["O", 0.4471, 0.8654, 0.6817], ["Mg", 0.7355, 0.1414, 0.82], ["O", 0.1306, 0.8328, 0.6726], ["Y", 0.9454, 0.3317, 0.935], ["Y", 0.6855, 0.5016, 0.9342], ["Y", 0.7937, 0.7307, 0.6354], ["O", 0.186, 0.1429, 0.8948], ["O", 0.2295, 0.4709, 0.7388]]}, "definitions": "The barrier for holes is the channel's valence edge less the insulator's, and that for electrons is the insulator's conduction edge less the channel's. By our own rule, the glass's valence edge passes over one filled level for every 20 anions, which in oxides usually puts it 0.2 to 0.7 eV under the highest, and with nitrogen can put it further. Its conduction edge passes over up to as many empty levels that are spread over fewer than ten atoms.", "run_times": ["r²SCAN and HSE06 on the channel's crystal (8 atoms): 8 s on 16 vCPUs (Intel Xeon).", "melt, quench and vibrations of the glass with PET-MAD, 6 runs (113 atoms): 2,577 to 2,895 s each on 4 vCPUs (AMD EPYC).", "r²SCAN relaxation of the glass in the DFT code, 6 runs (113 atoms): 179 to 1,314 s each on 16 vCPUs (AMD EPYC, Intel Xeon).", "levels of the glass in the DFT code, once with HSE06 and twice with dielectric-dependent PBE0, 6 runs (113 atoms): 265 to 490 s each on 16 vCPUs (AMD EPYC).", "melt and quench of the insulator on the channel with PET-MAD, 10 runs (285 atoms): 1,412 to 2,298 s each on 16 vCPUs (AMD EPYC).", "r²SCAN relaxation of the stack in the DFT code, 10 runs (381 atoms): 290 to 778 s each on 16 vCPUs (AMD EPYC, Intel Xeon)."]}